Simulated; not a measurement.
{"formula": "SrZrO3", "space_group": "Pnma", "property": "the band gap as a Kohn–Sham gap plus an explicit derivative discontinuity", "method": {"name": "the GLLB-SC potential, starting from the crystal as relaxed in r²SCAN", "program": "GPAW 26.7.0", "run_in": "GLLB-SC", "in_general": "Kuisma and colleagues' potential (2010) models exact exchange, and jumps when an electron is added. It runs self-consistently on the ground state's structure, in any antiferromagnetic order, without spin–orbit coupling. Against measured gaps (Tran and Blaha's list, 2017), at measured cells, ours err by 0.35 eV without bias for 29 common s–p semiconductors. They average 0.8 eV too high for 19 wide-gap insulators, and 0.9 too low for four copper(I) compounds. GPAW gives the levels and the discontinuity, and our own scripts find the band edges. Any check in JDFTx uses pseudopotentials from an atomic solver of our own, since it can't read GPAW's files."}, "structure": {"cell": {"a": 5.839, "b": 8.209, "c": 5.794}, "sites": [["Sr", "4c", 0.0303, 0.25, 0.4933], ["Zr", "4a", 0, 0, 0], ["O", "4c", 0.4814, 0.25, 0.5744], ["O", "8d", 0.2147, 0.5393, 0.7145]], "relaxed_in": "r²SCAN", "starting_structure": "a measured one from the Crystallography Open Database"}, "values": {"band_gap_in_GLLB-SC_in_eV": 6.88, "excess_of_the_least_direct_gap_over_the_band_gap_in_GLLB-SC_in_eV": 0.04}, "notes_on_the_results": {"notes": ["Band gap in GLLB-SC, by GPAW, on the structure that r²SCAN gave: 6.88 eV, indirect, from a point near k = (0.43, 0.09, 0.5) to Γ. The least direct gap is 6.92 eV, at Γ. Here k is in the reciprocal axes of the conventional cell.", "The Kohn–Sham levels lie 5.26 eV apart, and the derivative discontinuity raises the empty ones by 1.62 eV.", "Band gap in r²SCAN itself, by our DFT code in the ground state: 4.29 eV, indirect, from a point near k = (0, 0.08, 0.12) to Γ."]}, "run_times": {"this_calculation": ["GPAW, GLLB-SC ground state and band-edge search (20 atoms, 36 k-points): 11 min on 16 vCPUs (AMD EPYC)."]}}